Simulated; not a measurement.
{"formula": "Sc4SbSe2", "space_group": "Cmcm", "property": "vacancy", "of": {"defect": "Sb vacancy", "charge": 0}, "method": {"name": "r²SCAN supercell, relaxed in a fixed cell", "program": "dft", "known_error": "In 25 pure metals the vacancy's energy was 0.3 eV from the measured one on average and up to 1.1 eV off; no alloy or metallic compound was checked, and of magnetic compounds only two oxides, whose O vacancies were 0.3 and 0.9 eV too high."}, "notes": ["It is in a supercell of 70 atoms that repeats every 11.6 Å.", "In the compound the chemical potential of Sb is at most its element's, and wherever it is lower, the vacancy costs less by as much.", "The values leave out spin–orbit coupling."], "caution": "Some of these results are doubtful; see the notes after them.", "structure": {"cell": {"a": 3.904, "b": 12.578, "c": 12.69}, "sites": [["Sc", "4a", 0, 0, 0], ["Sc", "4c", 0, 0.4341, 0.25], ["Sc", "8f", 0, 0.2675, 0.6245], ["Sb", "4c", 0, 0.1036, 0.25], ["Se", "8f", 0, 0.3645, 0.058]], "relaxed_in": "r²SCAN", "starting_structure": "a calculated one from the Alexandria database"}, "values": {"formation_energy_with_its_atom_put_in_its_element_eV": 3.53, "the_same_with_no_atom_moved_eV": 4.15, "element_as": "rhombohedral Sb (space group R-3m)", "change_of_net_moment_muB": 0.0}, "ground_state": {"method": "r²SCAN", "program": "dft", "energy_above_hull_meV_per_atom": 65, "magnetic_order": "none"}, "notes_on_the_results": {"notes": ["Another defect let the crystal relax to a form that is 6 meV per atom lower, so the crystal may be unstable, though in a metal so small a gain may come from the sampling of k-points.", "Relaxing moves the nearest atoms: 8 Sc by between 0.42 Å inwards and 0.36 Å outwards. The only distance that shortens by 0.4 Å or more, to under 3.6 Å, is Sc–Sc, from 3.90 to 3.23 Å.", "The vacancy is set against the supercell relaxed without it, which lies 0.09 eV under the undistorted crystal. A learned potential (PET-OMat) gave DFT its first guess. It finds the crystal itself ready to distort, as DFT does, so it didn't look for other minima, and one may be lower. From the undistorted crystal, DFT reached the same energy."]}, "run_times": {"this_property": ["The learned potential PET-OMat, relaxations of a supercell with a vacancy (69 atoms, 1 defect position): 51 s on 16 vCPUs (AMD EPYC).", "r²SCAN relaxation in a fixed cell, 3 runs (16 k-points): from 37 s (70 atoms, 5 steps) to 5.0 min (69 atoms, 7 steps) on 16 vCPUs, summing to 6.6 min.", "r²SCAN single point, 7 runs: from 22 s (69 atoms, 16 k-points) to 15 min (69 atoms, 16 k-points, spin-polarised) on 16 vCPUs, summing to 34 min.", "r²SCAN single point, 2 runs (14 atoms): 11 s (80 k-points) and 41 s (450 k-points) on 4 vCPUs (Intel Xeon 6975P-C).", "Together these used 11 vCPU-hours.", "Its runs, timed or not, include those on the perfect crystal, but not any shared ones behind its element's energy."]}}